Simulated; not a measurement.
{"formula": "C12H10CoN6O6", "space_group": "P2_1/c", "property": "band gap", "method": {"name": "HSE06, without phonons or spin–orbit coupling", "program": "dft", "known_error": "In our tests on 44 magnetic insulators of 3d metals, HSE06 missed the measured gap, mostly an edge of absorption, by 0.7 eV on average, and was usually too wide."}, "notes": ["The least direct gap is taken within one spin.", "Excitations within a partly filled d shell can absorb light far below this gap.", "Coordinates of k are in the reciprocal axes of the conventional cell.", "The remaining notes are on the crystal's structure and ground state.", "r²SCAN+rVV10 can choose the wrong magnetic order, or give one to a crystal that really has none."], "caution": "The crystal's structure or ground state is in some doubt; see the notes after the results.", "structure": {"cell": {"a": 7.071, "b": 9.737, "c": 10.273, "beta": 100.68}, "sites": [["Co", "2a", 0, 0, 0], ["C", "4e", 0.2024, 0.0688, 0.273], ["C", "4e", 0.2615, 0.0258, 0.7955], ["C", "4e", 0.3103, 0.0142, 0.5138], ["C", "4e", 0.3577, 0.0369, 0.3904], ["C", "4e", 0.3622, 0.6402, 0.4217], ["C", "4e", 0.4503, 0.5221, 0.1219], ["O", "4e", 0.0103, 0.2158, 0.9964], ["O", "4e", 0.1054, 0.1764, 0.2776], ["O", "4e", 0.1819, 0.5174, 0.6808], ["N", "4e", 0.238, 0.532, 0.4076], ["N", "4e", 0.3929, 0.5451, 0.2444], ["N", "4e", 0.4598, 0.6525, 0.325], ["H", "4e", 0.0696, 0.2412, 0.4267], ["H", "4e", 0.0775, 0.2395, 0.0845], ["H", "4e", 0.1611, 0.0188, 0.5252], ["H", "4e", 0.1921, 0.1186, 0.7536], ["H", "4e", 0.3776, 0.7103, 0.5043]], "relaxed_in": "r²SCAN+rVV10", "starting_structure": "a measured one from the Crystallography Open Database"}, "values": {"band_gap_eV": 3.79, "gap_type": "indirect, but nearly direct", "valence_top_at": "Γ", "conduction_bottom_at": "zone-boundary point k = (0.5, 0, 0)", "least_direct_gap_eV": 3.81, "least_direct_gap_at": "zone-boundary point k = (0.5, 0, 0)"}, "ground_state": {"method": "r²SCAN+rVV10", "program": "dft", "energy_above_hull_meV_per_atom": 216, "band_gap_eV": 1.61, "magnetic_order": "ferromagnetic", "kind_of_order_is_decided_in_this_method": false}, "notes_on_the_results": {"notes": ["Both edges belong to the minority spin.", "The remaining notes are on the crystal's structure and ground state.", "The magnetic order is undecided, since the lowest states are too close to rank with confidence. The spins lie 7.1 Å or more apart and hardly couple, so they would be paramagnetic at all but the lowest temperatures."]}, "run_times": {"this_property": ["HSE06 single point with band energies (70 atoms, 12 k-points, bands at 6 k-points, spin-polarised): 79 s on 32 vCPUs (AMD EPYC)."]}}